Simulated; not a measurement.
{"material": "Ag on BP(001)", "family": "semiconductors under one contact", "design": {"semiconductor": "BP", "face": "(001)", "contact": "Ag"}, "name": "Ag on BP(001)", "semiconductor": "BP", "semiconductor_face": "(001)", "contact": "Ag", "contact_structure": "fcc", "contact_space_group": "Fm-3m", "spin": "none, so any magnetic order is left out", "terminating_element": null, "segregated_element": null, "method": "Periodic cells of alternating semiconductor and contact, each with two interfaces and its own orientation of the contact, which takes the strain. The learned potential PET-MAD chose each cell's endings and arrangement. Our DFT code then relaxed all but the semiconductor's middle in r²SCAN (PAW, 480 eV). A barrier joins r²SCAN's Fermi level to the bulk's HSE06 band edges through the electrostatic potential in that middle, with spin–orbit coupling in the valence edge. It and the interface energy are means of the cell's two interfaces. The interface energy is against the bulk semiconductor and the strained contact, whose strain energy is the learned potential's, at the chemical potentials given, which are in the middle of any range that is left free, and against the pure element for any added atoms. That with no reservoir has each cell at the potentials that favour it least, of those that the two crystals allow. A relaxation has settled once its forces are under 0.12 eV/Å and the next step promises under 0.03 eV, or once they are under 0.35 eV/Å and two steps have gained under 0.03 eV.", "check_against_measurements": {"summary": "The calculated electron barriers were compared with 84 published values, for cleanly laid metals and a few silicides on 16 semiconductors, and their difference between two semiconductors under one contact was 0.42 eV off (root mean square), or 0.38 eV without two partly finished cases. Diamond, SiC, GaN and ZnO were then set aside, as their barriers had been 0.6 to 1.2 eV off in separate checks of changing the contact, and on the other eleven it was 0.30 eV off, against 0.58 eV for predicting none, with barriers that were 0.16 eV too low on average, and nearly 0.4 eV on ZnS, ZnTe and CdTe. The difference between two contacts on one III–V crystal was worse than predicting none, and so was that between two nitrides or other such compounds on Si or Ge. On Ge, counting a later comparison, six of the seven contacts that were calculated under 0.35 eV measure 0.49 to 0.60. The ordered alloys, InAs, GaSb, AlSb, AlP, BP, BAs, BeTe, CdSe, the polar faces of CdS, compound contacts on any of these but Si and Ge, hole barriers, interface energies and the effect of changing the face are unchecked.", "properties": {"electron barrier": {"bar": "missed, with an error in a change of 0.42 eV, against a bar of 0.40 and 1.50 for predicting no change, once two partly finished cases are counted", "least_change_taken_as_resolved": "0.45 eV"}}, "failed": {"a barrier's change between two contacts on one III–V crystal": "an error in a change of 0.22 eV, against a bar of 0.40 and 0.17 for predicting no change", "a barrier's change between two nitrides or other such compounds on Si or Ge": "an error in a change of 0.36 eV, against a bar of 0.40 and 0.26 for predicting no change"}}, "notes": ["with one cell, the barrier is that of the arrangement found, and another search could give a different one", "every interface is clean and at 0 K; the search lets the outer 3 to 4 Å of each crystal mix, which for a reactive metal can take up most or all of the contact, as that may be only 11 Å thick", "the search is short and can miss the lowest arrangement, and the barriers have no image lowering or band bending", "the k-mesh is shifted to leave out the zone's centre, so states at a band's very edge aren't sampled; a negative barrier means that the Fermi level lies in the band, and its size is rough", "VASP supplied the band edges' small steps from the k-mesh to the true extrema, and the spin–orbit shift"], "caution": "Some of these results are doubtful; see the notes after them.", "electron_barrier_eV": 1.27, "hole_barrier_eV": 0.68, "hse06_band_gap_eV": 1.95, "interface_energy_J_per_m2": 1.2, "interface_energy_with_no_reservoir_J_per_m2": 1.58, "values_are": "means over the cells", "cells_without_a_result": 0, "barrier_standard_error_eV": 0.14, "barrier_standard_error_is": "from the 0.14 eV by which such a contact's cells usually scatter", "chemical_potentials_against_the_elements_eV": {"B": -0.48, "P": -0.48, "Ag": 0.0}, "cells": [{"contact_face": "(100)", "contact_strains_percent": [-1.3, -1.3], "area_angstrom2": 41.1, "formula": "Ag35B36P40", "electron_barrier_eV": 1.27, "hole_barrier_eV": 0.68, "interface_energy_J_per_m2": 1.2, "k_mesh": [4, 4, 1], "largest_force_eV_per_angstrom": 0.043, "relaxation_settled": true, "thickest_mixed_layer_angstrom": 0.0, "contact_atoms": 35, "contact_atoms_over_3.6_angstrom_from_the_semiconductors": 25, "structure_from_the_learned_potential": {"lattice_angstrom": [[6.409, 0.0, 0.0], [0.0, 6.409, 0.0], [1.637, -1.582, 37.604]], "species": ["Ag", "Ag", "Ag", "Ag", "Ag", "Ag", "Ag", "Ag", "Ag", "Ag", "P", "P", "P", "P", "B", "B", "B", "B", "P", "P", "P", "P", "B", "B", "B", "B", "P", "P", "P", "P", "B", "B", "B", "B", "P", "P", "P", "P", "B", "B", "B", "B", "P", "P", "P", "P", "B", "B", "B", "B", "P", "P", "P", "P", "B", "B", "B", "B", "P", "P", "P", "P", "B", "B", "B", "B", "P", "P", "P", "P", "B", "B", "B", "B", "P", "P", "P", "P", "B", "B", "B", "B", "P", "P", "P", "P", "Ag", "Ag", "Ag", "Ag", "Ag", "Ag", "Ag", "Ag", "Ag", "Ag", "Ag", "Ag", "Ag", "Ag", "Ag", "Ag", "Ag", "Ag", "Ag", "Ag", "Ag", "Ag", "Ag", "Ag", "Ag"], "cartesian_positions_angstrom": [[1.241, 5.442, -14.612], [5.145, 4.14, -14.611], [3.818, 0.349, -14.594], [2.57, 2.82, -14.595], [6.398, 1.588, -14.591], [3.194, 4.788, -12.627], [5.684, 6.135, -12.551], [0.709, 3.447, -12.547], [1.885, 0.862, -12.398], [4.513, 2.312, -12.393], [1.588, 3.703, -10.193], [4.827, 5.911, -10.19], [1.618, 5.986, -10.17], [4.796, 3.626, -10.173], [3.219, 6.31, -9.08], [3.195, 3.306, -9.081], [0.007, 6.305, -9.07], [6.407, 3.31, -9.072], [3.207, 1.604, -8.057], [6.411, 1.604, -8.057], [3.206, 4.807, -7.837], [6.411, 4.807, -7.831], [1.604, 1.597, -6.877], [4.809, 1.608, -6.877], [1.605, 4.808, -6.735], [4.807, 4.808, -6.735], [1.602, 0.023, -5.669], [1.606, 3.179, -5.674], [4.805, 0.027, -5.672], [4.808, 3.183, -5.67], [3.206, 3.19, -4.534], [3.205, 0.016, -4.534], [6.412, 3.19, -4.535], [6.408, 0.016, -4.534], [3.205, 4.807, -3.399], [3.205, 1.602, -3.399], [6.409, 4.807, -3.399], [6.409, 1.602, -3.399], [4.807, 1.602, -2.266], [4.807, 4.807, -2.266], [1.602, 1.602, -2.266], [1.602, 4.807, -2.266], [4.807, 3.205, -1.133], [4.807, 0.0, -1.133], [1.602, 3.205, -1.133], [1.602, 0.0, -1.133], [0.0, 0.0, 0.0], [0.0, 3.205, 0.0], [3.205, 0.0, 0.0], [3.205, 3.205, 0.0], [0.0, 1.602, 1.133], [0.0, 4.807, 1.133], [3.205, 1.602, 1.133], [3.205, 4.807, 1.133], [1.602, 4.807, 2.266], [1.602, 1.602, 2.266], [4.807, 4.807, 2.266], [4.807, 1.602, 2.266], [1.602, 0.0, 3.399], [1.602, 3.205, 3.399], [4.807, 0.0, 3.399], [4.807, 3.205, 3.399], [3.189, 3.204, 4.534], [3.189, -0.002, 4.535], [0.015, 3.205, 4.534], [0.015, 0.002, 4.535], [3.178, 4.804, 5.673], [3.182, 1.6, 5.67], [0.022, 4.807, 5.67], [0.025, 1.604, 5.673], [4.806, 1.604, 6.735], [4.806, 4.806, 6.735], [1.596, 4.806, 6.878], [1.607, 1.602, 6.878], [4.805, -0.0, 7.831], [4.805, 3.204, 7.838], [1.6, 3.204, 8.056], [1.6, 6.408, 8.057], [6.302, 6.404, 9.071], [3.307, 0.004, 9.071], [3.302, 3.216, 9.079], [6.307, 3.192, 9.08], [3.624, 1.614, 10.171], [5.984, 4.791, 10.172], [3.697, 4.822, 10.189], [5.909, 1.584, 10.189], [0.892, 4.53, 12.392], [2.336, 1.897, 12.397], [6.158, 0.725, 12.548], [3.474, 5.701, 12.549], [4.819, 3.213, 12.62], [1.615, 0.008, 14.591], [0.38, 2.59, 14.592], [2.853, 3.835, 14.594], [5.471, 5.163, 14.61], [4.17, 1.262, 14.611], [3.538, 5.766, 16.705], [0.976, 4.496, 16.714], [4.824, 3.211, 16.68], [2.263, 1.926, 16.715], [6.111, 0.656, 16.705], [1.622, 0.005, 18.8], [5.463, 5.128, 18.797], [2.908, 3.847, 18.804], [0.336, 2.574, 18.804], [4.19, 1.292, 18.797], [6.115, 0.648, 20.887], [3.544, 5.77, 20.887], [0.975, 4.496, 20.897], [4.829, 3.209, 20.923], [2.274, 1.923, 20.896]]}, "structure_relaxed_in_r2scan": {"lattice_angstrom": [[6.409, 0.0, 0.0], [0.0, 6.409, 0.0], [1.632, -1.579, 37.826]], "species": ["Ag", "Ag", "Ag", "Ag", "Ag", "Ag", "Ag", "Ag", "Ag", "Ag", "P", "P", "P", "P", "B", "B", "B", "B", "P", "P", "P", "P", "B", "B", "B", "B", "P", "P", "P", "P", "B", "B", "B", "B", "P", "P", "P", "P", "B", "B", "B", "B", "P", "P", "P", "P", "B", "B", "B", "B", "P", "P", "P", "P", "B", "B", "B", "B", "P", "P", "P", "P", "B", "B", "B", "B", "P", "P", "P", "P", "B", "B", "B", "B", "P", "P", "P", "P", "B", "B", "B", "B", "P", "P", "P", "P", "Ag", "Ag", "Ag", "Ag", "Ag", "Ag", "Ag", "Ag", "Ag", "Ag", "Ag", "Ag", "Ag", "Ag", "Ag", "Ag", "Ag", "Ag", "Ag", "Ag", "Ag", "Ag", "Ag", "Ag", "Ag"], "cartesian_positions_angstrom": [[1.239, 5.438, -14.668], [5.152, 4.14, -14.668], [3.815, 0.346, -14.656], [2.578, 2.822, -14.656], [6.401, 1.587, -14.64], [3.197, 4.788, -12.688], [5.67, 6.137, -12.592], [0.726, 3.443, -12.586], [1.879, 0.856, -12.436], [4.521, 2.316, -12.426], [1.577, 3.677, -10.193], [4.834, 5.938, -10.193], [1.622, 6.012, -10.179], [4.788, 3.602, -10.179], [3.223, 6.312, -9.081], [3.187, 3.303, -9.081], [0.008, 6.311, -9.068], [6.402, 3.305, -9.068], [3.206, 1.603, -8.046], [6.409, 1.603, -8.04], [3.205, 4.808, -7.842], [6.409, 4.808, -7.833], [1.604, 1.598, -6.872], [4.806, 1.608, -6.871], [1.605, 4.807, -6.736], [4.805, 4.808, -6.735], [1.602, 0.021, -5.669], [1.606, 3.18, -5.671], [4.804, 0.025, -5.67], [4.808, 3.185, -5.668], [3.205, 3.188, -4.533], [3.203, 0.016, -4.533], [6.412, 3.189, -4.535], [6.408, 0.016, -4.535], [3.205, 4.807, -3.399], [3.205, 1.602, -3.399], [6.409, 4.807, -3.399], [6.409, 1.602, -3.399], [4.807, 1.602, -2.266], [4.807, 4.807, -2.266], [1.602, 1.602, -2.266], [1.602, 4.807, -2.266], [4.807, 3.205, -1.133], [4.807, 0.0, -1.133], [1.602, 3.205, -1.133], [1.602, 0.0, -1.133], [0.0, 0.0, 0.0], [0.0, 3.205, 0.0], [3.205, 0.0, 0.0], [3.205, 3.205, 0.0], [0.0, 1.602, 1.133], [0.0, 4.807, 1.133], [3.205, 1.602, 1.133], [3.205, 4.807, 1.133], [1.602, 4.807, 2.266], [1.602, 1.602, 2.266], [4.807, 4.807, 2.266], [4.807, 1.602, 2.266], [1.602, 0.0, 3.399], [1.602, 3.205, 3.399], [4.807, 0.0, 3.399], [4.807, 3.205, 3.399], [3.188, 3.203, 4.531], [3.189, -0.002, 4.533], [0.016, 3.205, 4.531], [0.016, 0.002, 4.533], [3.179, 4.803, 5.667], [3.184, 1.601, 5.665], [0.02, 4.808, 5.664], [0.024, 1.605, 5.667], [4.807, 1.604, 6.73], [4.806, 4.805, 6.73], [1.596, 4.805, 6.866], [1.607, 1.603, 6.866], [4.806, -0.001, 7.825], [4.806, 3.204, 7.834], [1.602, 3.204, 8.038], [1.601, 6.409, 8.033], [6.309, 6.401, 9.059], [3.303, 0.007, 9.058], [3.302, 3.222, 9.072], [6.311, 3.187, 9.071], [3.602, 1.621, 10.167], [6.011, 4.786, 10.167], [3.676, 4.832, 10.181], [5.936, 1.577, 10.181], [0.895, 4.532, 12.397], [2.34, 1.893, 12.405], [6.168, 0.733, 12.559], [3.477, 5.691, 12.562], [4.824, 3.212, 12.644], [1.618, 0.007, 14.595], [0.382, 2.594, 14.603], [2.858, 3.829, 14.605], [5.473, 5.167, 14.618], [4.175, 1.256, 14.619], [3.54, 5.768, 16.752], [0.98, 4.496, 16.757], [4.826, 3.211, 16.711], [2.262, 1.926, 16.757], [6.11, 0.654, 16.753], [1.622, 0.006, 18.87], [5.466, 5.128, 18.863], [2.91, 3.85, 18.877], [0.334, 2.571, 18.876], [4.187, 1.293, 18.863], [6.112, 0.646, 20.992], [3.543, 5.774, 20.991], [0.976, 4.496, 20.995], [4.828, 3.21, 21.036], [2.27, 1.925, 20.994]]}}], "notes_on_the_results": {"notes": ["in cell 1 the two interfaces together are rich in the semiconductor's anions, as the search could choose among a face's endings and add atoms; a real contact with fewer to draw on could have another barrier", "the search could add or remove atoms at the chemical potentials given, as if from a reservoir, and the interface energy includes what that gained; had the two crystals been their only source, with pure elements left over, the same cells would give 1.58 J/m², or less if those elements reacted in turn"]}, "run_times": ["structure search with the learned potential PET-MAD (111 atoms): 625 s on 16 vCPUs (AMD EPYC).", "r²SCAN relaxation in our DFT code (111 atoms): 79 s on 16 vCPUs (AMD EPYC).", "r²SCAN single point in our DFT code (111 atoms): 328 s on 16 vCPUs (Intel Xeon)."]}